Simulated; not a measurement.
{"formula": "GaAlP2", "space_group": "I-42d", "property": "point defect", "of": {"defect": "interstitial H"}, "method": {"name": "DD-RSH-CAM supercell at one k-point, with the atoms held where r²SCAN left them after a search in PBEsol, and corrected for its size", "program": "VASP 6.6.1, with our DFT code for the band gap and the permittivities, and pydefect 0.10.1 for the correction", "known_error": "Hydrogen's levels were 0.13 eV from measured ones on average in eight semiconductors."}, "notes": ["Charges from +1 to −1 were calculated, in a supercell of 48 atoms whose images lie 10.2 Å apart. There, at one mean-value k-point, away from Γ, VASP relaxed ten defect structures with PBEsol, and then, with r²SCAN, the best at each charge that the defect held. A relaxation stops, often at its first step in the second functional, once it is predicted to gain under 4 meV more in the first or 8 meV in the second, and that gain is counted. One that runs out of steps may have up to 50 meV left. The size correction (after Kumagai and Oba) uses a static permittivity of 10.4.", "VASP then ran DD-RSH-CAM on four of the defect's structures and on the perfect cell, with the atoms held. Those are the states that were stable in r²SCAN or might become so, and the hybrid hasn't tested any other charge. The valence-band top is the perfect cell's highest level, moved by r²SCAN's step from its k-point to the true top, and the gap of 2.4 eV is DD-RSH-CAM's by our DFT code. DD-RSH-CAM's share of exact exchange falls from 100% at short range to 12% at long range, which is the inverse of the crystal's electronic permittivity, and is half way between at 0.4 Å.", "Only its likeliest places were calculated, so a lower one may have been missed. Only the nearest neighbours are listed, so longer bonds may be left out.", "The remaining notes are on the crystal's structure and ground state.", "The gap in r²SCAN is typically 20 to 30% too narrow, by our tests."], "caution": "Some of these results are doubtful; see the notes after them.", "values": {"host_band_gap_eV": 2.4, "stable_charges": [1, -1], "transition_levels": [{"charges": "+1/-1", "above_valence_band_eV": 1.33, "below_conduction_band_eV": 1.07}]}, "structure": {"cell": {"a": 5.465, "c": 10.935}, "sites": [["Ga", "4a", 0, 0, 0], ["Al", "4b", 0, 0, 0.5], ["P", "8d", 0.2496, 0.25, 0.125]], "relaxed_in": "r²SCAN", "starting_structure": "a calculated one from the Alexandria database"}, "ground_state": {"method": "r²SCAN", "program": "our DFT code", "energy_above_hull_meV_per_atom": 4, "magnetic_order": "none"}, "notes_on_the_results": {"notes": ["As the Fermi level rises through the gap, the defect's charge goes from +1 to −1. (+1/−1) lies 1.33 eV above the valence-band top and 1.07 eV below the conduction-band bottom. It takes more than one electron at once (negative U), and there the charge 0 lies 0.51 eV higher.", "Counting from the valence-band top, the study from r²SCAN's energies, in HSE06's gap of 2.3 eV, has (+1/−1) at 1.20 eV. That puts (+1/−1) 1.08 eV below HSE06's conduction-band bottom.", "At a charge of +1, it has 1 P at 1.42 Å. At a charge of −1, it has 2 Al at 1.84 Å.", "Another form of this crystal is 1 meV per atom lower, so this one may be unstable to a distortion that this supercell can't hold."]}, "run_times": {"this_property": ["Our DFT code, r²SCAN DFPT permittivity and Born charges with their ground state (8 atoms, 5×5×5 k-mesh, further k-points of its own for the field's response): 15 s on 16 vCPUs (AMD EPYC).", "Our DFT code, RPA@r²SCAN dielectric matrix at one q-point with its ground state (8 atoms, 4 k-points, 681 empty bands, 150 eV screening cutoff): 12 s on 16 vCPUs (AMD EPYC).", "Our DFT code, DD-RSH-CAM single point (8 atoms, 75 k-points): 23 s on 16 vCPUs (AMD EPYC).", "Our DFT code, DD-RSH-CAM's screened stand-in single point with band energies (8 atoms, 75 k-points, bands at 3 k-points): 42 s on 16 vCPUs (AMD EPYC).", "Our DFT code, r²SCAN single point (8 atoms, 75 k-points): 6 s on 4 vCPUs (AMD EPYC).", "Our DFT code, HSE06 single point with band energies (8 atoms, 75 k-points, bands at 3 k-points): 28 s on 16 vCPUs (AMD EPYC).", "Our DFT code, r²SCAN single point with band energies (8 atoms, 147 k-points, bands at 4 k-points): 9 s on 4 vCPUs (AMD EPYC).", "Our DFT code, r²SCAN DFPT Γ-point phonons, permittivity and Born charges with their ground state (8 atoms, 5×5×5 k-mesh, further k-points of its own for the field's response): 27 s on 16 vCPUs (AMD EPYC).", "pydefect, finite-size charge corrections, 15 runs: 2 to 3 s each on 4 vCPUs (AMD EPYC), summing to 34 s.", "Its runs, timed or not, include those on the perfect crystal, and the semilocal search for the defect's structures."]}}